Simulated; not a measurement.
{"what": "Modifying a surface, as before an etch: added O, on bare Si₀.₅Ge₀.₅(100), with buckled dimers (p(2×2))", "coverage": "24 O atoms in the cell, which is 19.6 per nm², or 3 for each (1×1) cell of the unreconstructed face", "series": "The coverage changes, through 1, 2, 4, 8, 12, 16 and 24 in the cell.", "method": "Plane-wave PAW DFT in our DFT code, with a smooth cutoff centred on 570 eV, a Γ-centred 3×3 mesh, a dipole correction, and Gaussian smearing of 0.02 eV, extrapolated to zero. Slabs and gases were relaxed in r²SCAN+rVV10. RPBE, rev-vdW-DF2 and HSE06 are single points on the r²SCAN+rVV10 structures and lattice, and of those only rev-vdW-DF2 has dispersion. The cell keeps the untreated lattice, so a modified layer can be strained. Energies have no zero-point, thermal or spin–orbit terms, and none is a barrier. Each slab's energy had a search for lower electronic states, spin-polarised ones included (a lighter one in HSE06). Each gas is the lowest of a few shapes, in each functional's own lowest spin, which needn't be the measured ground state.", "starting_surface": "Ge₂₈H₁₆Si₂₈, over 122.5 Å². The slab was cut from the bulk crystal, with 7 atomic layers and an H-capped back. The lowest 2 layers and their H are held. The alloy is one random arrangement, with each layer half Ge and every dimer Si–Ge, whereas Ge gathers at a real face.", "search": "Basin hopping with short anneals, on the learned potentials PET-MAD-XS and PET-MAD-S (1.6), which have no spin, tried 15,886 structures, with the added atoms on the surface, in its bonds and beneath it. From the lowest, 400 more were tried on another learned potential. The lowest structures at a neighbouring coverage (after a further search) were also tried here, first on a learned potential. The structure shown was missed by this coverage's own search, and found by a further search from a neighbouring coverage's lowest. The surface's own atoms could move, but none was added or lost. A structure didn't count if a molecule had come off, if two like added atoms had bonded, if one lay among the held atoms, or if it stood over 6 Å above the starting top. In a rebuilt layer Si and Ge could change places, so its mean, and its step from a plain overlayer, can include that gain. DFT calculated 24 of them and relaxed 14, with PET-MAD-S choosing the optimiser's steps. The lowest in this cell needn't be the real surface's form, nor one that it can reach.", "known_errors": "This kind's check against measurements passed for structures, and missed for energies and levels. In r²SCAN+rVV10, 25 bond lengths of adatoms on metals, Si and Ge were off by a mean 1.3% (0.03 Å), and the commonest site was right in all 30 layers, though for I on Ni(100) the lowest structure was a rebuilt one, and not the measured overlayer. It overbound H, O, Cl and I on metals by a mean 12% of the bond to the free atom (0.41 eV in 14 cases, against a mark of 8%), and by 28% in the four with a halogen. On those 14, rev-vdW-DF2 erred by 12% and RPBE by 5%. They take the lowest calculated coverage, which can be below the measured one. In r²SCAN+rVV10, eight changes of a work function, ionisation energy or electron affinity were off by a mean 38% (0.51 eV, against a mark of 25%), and 11 of 12 measured signs were right. The largest error was 87% (2.6 eV), for O on diamond, where the search found a rebuilt layer that the real surface needn't have. No binding energy was checked on a semiconductor. Against nine measured enthalpies of reactions among main-group gases, the bare electronic energies were off by a mean 2% (0.16 eV) in r²SCAN+rVV10, 8% in RPBE, 5% in rev-vdW-DF2 and 2% in HSE06. Against four of tungsten's fluorides, which also lack spin–orbit coupling, r²SCAN+rVV10 overbound by a mean 7% (0.9 eV). Removal energies haven't been checked against measurements, and aren't etch rates. They can jump by several eV between coverages, with how well the hole heals. Of about 1,600 whose remaining atoms another calculation also reached, a fifth were over 10% lower with the rest in its lowest known form. RPBE's removal energies can be far below the others'. In one test each on Si, TiN and HfO₂, relaxing the slabs in RPBE at its own volume raised them by 1, 5 and 19% (up to 0.65 eV), which closed under a fifth of that difference. A second search, twice as hard and from another seed, ended over 0.05 eV a cell above or below the first in 3 of 78 plain overlayers, and in 33 of 76 rebuilt layers. Those 33 differed by a median 3% of the mean reaction energy (0.04 eV), and four by over 10%. On the same structures and one k-point, VASP differed from our DFT code by a mean 0.7% in both 173 reaction energies (0.01 eV) and 100 removal energies (0.03 eV). Lower structures can still have been missed. A rebuilt layer's shift of levels depends on the structure that its search ended in, which all the methods share. In 76 such layers a second search moved it by a mean 22% (0.24 eV) in r²SCAN+rVV10, and by up to 2 eV, with a change of sign. It moved 78 plain overlayers' shifts by a mean 4%, and seven of those by 0.05 to 0.5 eV.", "lowest_structure_in_r²SCAN+rVV10": "Back bonds broken in the cell: 26. Added atoms that lie beneath a neighbour: 8. Atoms other than H, N, O, S and halogens that lie over 1.2 Å from the starting places that they best match: 4 Ge (up to 5.0 Å; 2 lifted by over 1.5 Å, and at most 2.6) and 4 Si (up to 4.3 Å; 2 lifted by over 1.5 Å, and at most 2.6). With so many moved, another matching of the atoms could give far fewer broken and new bonds. New bonds among the surface's own atoms: 5 Ge–Ge.", "reaction_energies_eV (negative is downhill)": [{"reaction": "1/2 O₂(g) → O(surface)", "mean_from_the_starting_surface": {"r²SCAN+rVV10": -4.13, "RPBE": -3.48, "rev-vdW-DF2": -3.92, "HSE06": -3.93}, "methods_on_its_sign": "they agree", "mean_from_16_to_24_in_the_cell": {"r²SCAN+rVV10": -3.92, "RPBE": -3.2, "rev-vdW-DF2": -3.7, "HSE06": -3.71}}, {"reaction": "O(g) → O(surface)", "mean_from_the_starting_surface": {"r²SCAN+rVV10": -6.96, "RPBE": -6.37, "rev-vdW-DF2": -7.0, "HSE06": -6.64}, "methods_on_its_sign": "they agree"}, {"reaction": "H₂O(g) → O(surface) + H₂(g)", "mean_from_the_starting_surface": {"r²SCAN+rVV10": -1.64, "RPBE": -1.12, "rev-vdW-DF2": -1.5, "HSE06": -1.31}, "methods_on_its_sign": "they agree"}], "taking_off_an_atom": {"about": "The energy to take one atom of the surface into the gas, alone or with ligands from within 5 Å. PET-MAD-S ranked up to 12 unlike atoms that have enough within that reach, mostly with only their own and the nearest others, and DFT relaxed what the easiest of those left behind. That had no further search, so each value is an upper bound on its reaction's energy in this cell. A lone atom was taken from a modified site. Bonds and moves are net changes, since a like atom can drop into the hole. Only these products were tried.", "from_this_surface": [{"leaves_as": "Si(g)", "its_unpaired_electrons_in_r²SCAN+rVV10": 2, "energy_eV": {"r²SCAN+rVV10": 9.09, "RPBE": 7.19, "rev-vdW-DF2": 8.08, "HSE06": 8.87}, "methods_on_the_sign": "they agree", "bonds_cut": {"Ge–Si": 2, "Si–O": 2}, "net_bonds_gained_by_the_rest": {"Ge–Ge": -1, "Ge–O": 2, "Ge–Si": -1}, "atoms_tried": 6, "largest_move_of_the_rest_Å": 2.47, "with_the_rest_in_its_lowest_known_form": {"about": "Another calculation reached a lower structure of the remaining atoms, by taking Si off the surface with added O (24 in the cell), in another structure of that surface. Getting there from this one may take several hops, which weren't calculated.", "energy_eV": {"r²SCAN+rVV10": 8.79, "RPBE": 7.94, "rev-vdW-DF2": 8.43, "HSE06": 8.69}}}, {"leaves_as": "Ge(g)", "its_unpaired_electrons_in_r²SCAN+rVV10": 2, "energy_eV": {"r²SCAN+rVV10": 4.81, "RPBE": 3.5, "rev-vdW-DF2": 4.51, "HSE06": 4.21}, "methods_on_the_sign": "they agree", "bonds_cut": {"Ge–O": 2}, "net_bonds_gained_by_the_rest": {"Ge–O": 2, "Ge–Ge": -3}, "atoms_tried": 4, "largest_move_of_the_rest_Å": 3.11, "with_the_rest_in_its_lowest_known_form": {"about": "Another calculation reached a lower structure of the remaining atoms, by taking Ge off the surface with added O (24 in the cell), in another structure of that surface. Getting there from this one may take several hops, which weren't calculated.", "energy_eV": {"r²SCAN+rVV10": 4.69, "RPBE": 4.0, "rev-vdW-DF2": 4.39, "HSE06": 4.56}}}, {"leaves_as": "SiO(g)", "its_unpaired_electrons_in_r²SCAN+rVV10": 0, "energy_eV": {"r²SCAN+rVV10": 5.67, "RPBE": 4.77, "rev-vdW-DF2": 4.94, "HSE06": 5.72}, "methods_on_the_sign": "they agree", "bonds_cut": {"Ge–Si": 1, "Si–O": 3}, "net_bonds_gained_by_the_rest": {"Ge–O": 2, "Si–O": 2, "Ge–Ge": -1}, "its_ligands": "It had 1 of its 1 ligand already.", "atoms_tried": 6, "largest_move_of_the_rest_Å": 2.11}, {"leaves_as": "GeO(g)", "its_unpaired_electrons_in_r²SCAN+rVV10": 0, "energy_eV": {"r²SCAN+rVV10": 3.35, "RPBE": 2.16, "rev-vdW-DF2": 2.78, "HSE06": 2.98}, "methods_on_the_sign": "they agree", "bonds_cut": {"Ge–Ge": 2, "Si–O": 1}, "net_bonds_gained_by_the_rest": {"Si–O": 1}, "its_ligands": "It had 1 of its 1 ligand already.", "atoms_tried": 5, "largest_move_of_the_rest_Å": 1.2}], "from_the_starting_surface": [{"leaves_as": "Si(g)", "its_unpaired_electrons_in_r²SCAN+rVV10": 2, "energy_eV": {"r²SCAN+rVV10": 5.72, "RPBE": 4.77, "rev-vdW-DF2": 5.21, "HSE06": 5.53}, "methods_on_the_sign": "they agree", "bonds_cut": {"Ge–Si": 3}, "atoms_tried": 8, "largest_move_of_the_rest_Å": 0.72}, {"leaves_as": "Ge(g)", "its_unpaired_electrons_in_r²SCAN+rVV10": 2, "energy_eV": {"r²SCAN+rVV10": 5.24, "RPBE": 4.19, "rev-vdW-DF2": 4.74, "HSE06": 4.98}, "methods_on_the_sign": "they agree", "bonds_cut": {"Ge–Ge": 3, "Ge–Si": 1}, "net_bonds_gained_by_the_rest": {"Ge–Si": 1}, "atoms_tried": 8, "largest_move_of_the_rest_Å": 2.6}]}, "the_modified_layer": {"about": "All in r²SCAN+rVV10, as means over each group. For the surface's own atoms, two numbers are the values before and after the modification. Bonds are judged by distance. A back bond joins two of the starting surface's atoms, other than H and terminal groups, and counts as broken once it's 25% longer or another atom has gone into it. ICOHP (more negative for a stronger covalent bond, and not a bond energy) and the bond order ICOBI come from our DFT code's own, still provisional projection, and compare only between bonds of the same elements. Bader's charges are left out where their basins are in doubt. Löwdin's depend on the projection, and show only trends.", "added_atoms": [{"atoms": "10 O, bonded to 2 Si", "height_over_those_Å": 0.49, "Bader_charge_e": -1.68, "Löwdin_charge_e": -0.8, "O–Si": {"length_Å": 1.625, "range_Å": [1.6, 1.69], "ICOHP_eV": -8.75, "ICOBI": 0.75}}, {"atoms": "6 O, bonded to 2 Si, with at least one of those over 0.6 Å above it", "height_over_those_Å": -0.15, "Bader_charge_e": -1.69, "Löwdin_charge_e": -0.82, "O–Si": {"length_Å": 1.619, "range_Å": [1.59, 1.66], "ICOHP_eV": -8.7, "ICOBI": 0.74}}, {"atoms": "5 O, bonded to 1 Ge and 1 Si", "height_over_those_Å": 0.58, "Bader_charge_e": -1.49, "Löwdin_charge_e": -0.77, "O–Ge": {"length_Å": 1.812, "range_Å": [1.8, 1.85], "ICOHP_eV": -6.66, "ICOBI": 0.78}, "O–Si": {"length_Å": 1.619, "ICOHP_eV": -9.35, "ICOBI": 0.8}}, {"atoms": "2 O, bonded to 1 Ge and 1 Si, with at least one of those over 0.6 Å above it", "height_over_those_Å": -0.32, "Bader_charge_e": -1.49, "Löwdin_charge_e": -0.79, "O–Si": {"length_Å": 1.626, "ICOHP_eV": -9.1, "ICOBI": 0.78}, "O–Ge": {"length_Å": 1.812, "ICOHP_eV": -6.61, "ICOBI": 0.73}}, {"atoms": "1 O, bonded to 2 Ge", "height_over_those_Å": 0.54, "Bader_charge_e": -1.25, "Löwdin_charge_e": -0.7, "O–Ge": {"length_Å": 1.768, "ICOHP_eV": -7.6, "ICOBI": 0.87}}], "lowest_and_highest_added_atom_over_the_starting_top_Å": [-3.3, 2.61], "mean_distance_to_the_nearest_like_added_atom_Å": {"O": 2.56}, "the_surface's_atoms": [{"atoms": "4 Ge, bonded to 1 O of the added atoms", "rise_Å": 0.17, "Bader_charge_e": [-0.08, 0.64], "change_of_Löwdin_charge_e": 0.5, "back_bonds_an_atom": {"before": 3.8, "kept": 2.2, "broken": 1.5, "new": {"Ge": 0.8}}, "kept_back_bonds": {"to": "Ge", "length_Å": [2.5, 2.511], "ICOHP_eV": [-4.64, -4.81], "ICOBI": [0.822, 0.803]}}, {"atoms": "1 lifted Ge, bonded to 1 O of the added atoms", "rise_Å": 2.61, "Bader_charge_e": [0.02, 0.89], "change_of_Löwdin_charge_e": 0.7, "back_bonds_an_atom": {"before": 3.0, "kept": 0.0, "broken": 3.0, "new": {"Ge": 2.0}}}, {"atoms": "1 Ge, bonded to 2 O of the added atoms", "rise_Å": 0.52, "Bader_charge_e": [-0.03, 1.3], "change_of_Löwdin_charge_e": 1.1, "back_bonds_an_atom": {"before": 3.0, "kept": 0.0, "broken": 3.0, "new": {"Ge": 2.0}}}, {"atoms": "1 lifted Ge, bonded to 2 O of the added atoms", "rise_Å": 2.28, "Bader_charge_e": [-0.28, 1.36], "change_of_Löwdin_charge_e": 0.96, "back_bonds_an_atom": {"before": 4.0, "kept": 0.0, "broken": 4.0}}, {"atoms": "1 Si, bonded to 1 O of the added atoms", "rise_Å": 0.03, "Bader_charge_e": [0.29, 1.25], "change_of_Löwdin_charge_e": 0.58, "back_bonds_an_atom": {"before": 4.0, "kept": 3.0, "broken": 1.0}, "kept_back_bonds": {"to": "Ge", "length_Å": [2.376, 2.373], "ICOHP_eV": [-5.51, -5.65], "ICOBI": [0.891, 0.88]}}, {"atoms": "4 Si, bonded to 2 O of the added atoms", "rise_Å": -0.07, "Bader_charge_e": [0.16, 1.84], "change_of_Löwdin_charge_e": 1.03, "back_bonds_an_atom": {"before": 4.0, "kept": 2.0, "broken": 2.0}, "kept_back_bonds": {"to": "Ge, Si", "length_Å": [2.394, 2.373], "ICOHP_eV": [-5.3, -5.64], "ICOBI": [0.882, 0.841]}}, {"atoms": "2 Si, bonded to 3 O of the added atoms", "rise_Å": 0.33, "Bader_charge_e": [0.12, 2.6], "change_of_Löwdin_charge_e": 1.4, "back_bonds_an_atom": {"before": 4.0, "kept": 1.0, "broken": 3.0}, "kept_back_bonds": {"to": "Ge", "length_Å": [2.438, 2.353], "ICOHP_eV": [-5.0, -5.93], "ICOBI": [0.865, 0.837]}}, {"atoms": "4 Si, bonded to 4 O of the added atoms", "rise_Å": 1.04, "Bader_charge_e": [0.02, 3.35], "change_of_Löwdin_charge_e": 1.69, "back_bonds_an_atom": {"before": 3.5, "kept": 0.0, "broken": 3.5}}, {"atoms": "2 lifted Si, bonded to 4 O of the added atoms", "rise_Å": 2.33, "Bader_charge_e": [0.11, 3.35], "change_of_Löwdin_charge_e": 1.56, "back_bonds_an_atom": {"before": 3.0, "kept": 0.0, "broken": 3.0}}], "broken_back_bonds_in_the_cell": 26}, "levels_eV": {"about": "The edges are the highest filled and lowest empty levels on the mesh, from the vacuum over the top face. The whole slab's are often states of its untreated back, so the upper half's take only levels with a third or more of their weight above about the starting slab's middle, and can jump by 1 eV or more as a level crosses that share. They are a thin slab's, which may be surface states, and aren't the bulk's ionisation energy or electron affinity.", "edges": {"r²SCAN+rVV10": {"before": {"whole_slab": [-5.28, -4.82], "upper_half": [-5.28, -4.82]}, "after": {"whole_slab": [-5.51, -4.46], "upper_half": [-5.51, -4.46]}}, "HSE06": {"before": {"whole_slab": [-5.42, -4.61], "upper_half": [-5.42, -4.61]}, "after": {"whole_slab": [-5.74, -4.3], "upper_half": [-5.74, -4.3]}}}, "rise_of_the_vacuum_level_over_the_held_atoms'_potential": {"r²SCAN+rVV10": 0.32, "RPBE": 0.33, "rev-vdW-DF2": 0.39, "HSE06": 0.42}}, "other_structures": {"others_that_r²SCAN+rVV10_relaxed_to_within_0.01_to_0.2_eV_a_cell": 3, "some_with_other_sites_or_bonds (which needn't be the next lowest)": [{"r²SCAN+rVV10_energy_above_this_one_eV_a_cell": 0.59, "added_atoms": "9 O bonded to 2 Si; 6 O bonded to 2 Si, with at least one of those over 0.6 Å above it; 5 O bonded to 1 Ge and 1 Si; 3 O bonded to 1 Ge and 1 Si, with at least one of those over 0.6 Å above it; 1 O bonded to 2 Ge and 1 Si, with at least one of those over 0.6 Å above it. Broken bonds of the surface's own: 24. New ones: 1."}]}, "structure": {"about": "Relaxed in r²SCAN+rVV10, in Cartesian Å, and without its 32 deepest atoms.", "cell": [[11.067, 0.0, 0.0], [0.0, 11.067, 0.0], [0.0, 0.0, 29.0]], "added": ["O 3.47 0.05 14.15", "O 3.00 8.41 13.70", "O 1.84 5.99 13.27", "O 1.25 10.24 13.06", "O 4.40 6.36 12.77", "O 10.96 1.46 12.70", "O 5.98 4.21 12.65", "O 10.80 4.21 12.62", "O 6.82 6.65 11.86", "O 3.64 10.06 11.82", "O 10.07 10.25 11.61", "O 2.51 7.52 11.23", "O 8.42 8.53 10.94", "O 5.88 10.92 10.73", "O 1.11 0.28 10.71", "O 5.15 5.32 10.40", "O 8.79 6.02 10.18", "O 0.18 2.69 9.97", "O 4.75 8.70 9.81", "O 3.61 10.98 9.43", "O 6.86 7.36 9.23", "O 9.74 4.15 8.70", "O 1.86 1.53 8.61", "O 7.36 4.95 8.24"], "others": ["Ge 3.79 1.82 14.10", "Si 2.84 9.95 13.21", "Si 2.94 7.08 12.75", "Ge 5.65 2.48 12.31", "Ge 9.81 2.80 12.15", "Si 0.29 0.03 12.09", "Ge 1.25 4.85 12.01", "Si 5.56 5.62 11.93", "Ge 2.93 2.98 11.65", "Si 7.69 7.14 10.60", "Si 4.49 10.15 10.48", "Si 9.48 9.55 10.26", "Si 1.52 1.75 10.20", "Ge 1.35 6.63 10.15", "Ge 6.69 1.37 10.12", "Ge 4.06 4.06 9.71", "Ge 11.06 8.33 8.83", "Ge 8.36 0.04 8.76", "Si 8.82 5.47 8.65", "Si 5.63 8.17 8.55", "Ge 2.65 5.51 8.43", "Ge 5.39 2.55 8.39", "Si 10.85 3.03 8.37", "Si 2.73 0.21 8.11", "Si 1.36 9.62 7.26", "Si 9.70 1.34 7.23", "Ge 6.89 9.74 7.22", "Ge 4.20 6.88 7.16", "Ge 9.77 7.00 7.15", "Si 6.73 3.98 7.09", "Si 1.34 4.15 7.00", "Ge 4.15 1.36 6.72", "Ge 0.03 11.05 5.82", "Ge 8.32 2.72 5.81", "Ge 2.74 8.29 5.79", "Si 8.28 8.31 5.78", "Si 0.02 5.58 5.69", "Ge 5.54 5.48 5.69", "Si 5.62 11.01 5.64", "Si 2.71 2.84 5.60"]}, "run_times": ["r²SCAN+rVV10 relaxation of the starting surface in our DFT code, with other functionals' single points (72 atoms): 2,432 s on 16 vCPUs (Intel Xeon).", "r²SCAN+rVV10 relaxations of a gas in our DFT code, with other functionals' single points, 8 runs (1 to 3 atoms): 29 to 800 s each on 8 vCPUs (AMD EPYC).", "relaxations with the treatment undone, on the learned potential PET-MAD-S (1.6): 29 s on 16 vCPUs (AMD EPYC 9755).", "r²SCAN+rVV10 relaxations of the surfaces that products leave behind, in our DFT code, with other functionals' single points (71 atoms): 6,464 s on 16 vCPUs (AMD EPYC).", "HSE06 single points in our DFT code, from r²SCAN+rVV10's states (71 atoms): 4,249 s on 32 vCPUs (AMD EPYC 9755).", "basin hopping on the learned potentials PET-MAD-XS and PET-MAD-S (1.6), 4 runs (96 atoms): 2,370 to 5,749 s each on 16 vCPUs (AMD EPYC).", "random changes to structures, with no calculation, 2 runs: 6 to 8 s each on 4 vCPUs (AMD EPYC).", "relaxations with a learned potential, and not DFT, 4 runs (96 atoms): 2 to 27 s each on one shared H100.", "r²SCAN+rVV10 relaxations of a coverage's candidates in our DFT code, with other functionals' single points, 2 runs (96 atoms): 3,352 to 5,708 s each on 16 vCPUs (AMD EPYC 9755, Intel Xeon).", "r²SCAN+rVV10 relaxations of the surfaces that products leave behind, in our DFT code, with other functionals' single points (95 atoms): 10,334 s on 32 vCPUs (AMD EPYC 9755).", "HSE06 single points in our DFT code, from r²SCAN+rVV10's states (94 atoms): 174 s on one H100."]}